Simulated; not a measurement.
{"formula": "Eu2CrO3", "space_group": "Immm", "property": "band gap", "method": {"name": "HSE06, without phonons or spin–orbit coupling", "program": "our DFT code", "known_error": "In our tests on three rock-salt chalcogenides of divalent europium, HSE06's gap was 1 to 1.5 eV narrower than the measured one, and we have no test on its other compounds."}, "notes": ["Whether the gap is direct is judged in the zone of the magnetic cell, which is twice as large as the crystal's primitive cell and folds its bands.", "With divalent europium this gap depends on the code: VASP's is usually about 0.3 eV narrower than our DFT code's.", "HSE06 can hold up moments and open a false gap in a compound that is really a metal, as many with one d electron or a mixed valence are.", "HSE06 with spin–orbit coupling isn't set up here for magnets.", "The remaining notes are on the crystal's structure and ground state.", "r²SCAN can make the volume of a compound of divalent Eu 5% too small.", "r²SCAN+U can choose the wrong magnetic order, or give one to a crystal that really has none."], "caution": "The crystal's structure or ground state is in some doubt; see the notes after the results.", "values": {"band_gap_eV": 0.71, "gap_type": "indirect", "least_direct_gap_eV": 0.75, "band_gap_with_spin_orbit_eV": null, "sizes_of_the_largest_moments_within_atomic_spheres_μB": {"Eu": 6.66, "Cr": 2.73}}, "structure": {"cell": {"a": 3.479, "b": 3.874, "c": 12.617}, "sites": [["Eu", "4i", 0, 0, 0.3532], ["Cr", "2a", 0, 0, 0], ["O", "2d", 0.5, 0, 0.5], ["O", "4i", 0, 0, 0.1611]], "relaxed_in": "r²SCAN+U (U = 1 eV on Cr)", "starting_structure": "a calculated one from the Open Quantum Materials Database"}, "ground_state": {"method": "r²SCAN+U", "program": "our DFT code", "energy_above_hull_meV_per_atom": 45, "band_gap_eV": 0.0, "magnetic_order": "antiferromagnetic"}, "notes_on_the_results": {"notes": ["The structure was relaxed as a metal's, since r²SCAN+U leaves it no gap.", "The remaining notes are on the crystal's structure and ground state.", "The lowest calculated mixture of competing phases rests on the fitted energy of Cr, with which that metal's compounds are usually off by 0.1 eV for each of its atoms, and seldom by over 0.3. Alloys and other metal-rich compounds of Cr are left out in r²SCAN+U, and one of them might lower the mixture.", "In its magnetic order, a distortion strains the crystal by up to 0.3%, which is averaged out in the structure that is given.", "r²SCAN puts europium's filled 4f states too high, which often closes a gap. In that functional the crystal's electrons nearly fill whole bands, so the real one may well be a semiconductor."]}, "run_times": {"this_property": ["Our DFT code, HSE06 single point with band energies, 3 runs (12 atoms, 108 k-points, spin-polarised): from 27 s to 33 s (both of those: bands at 8 k-points) on 16 vCPUs (AMD EPYC), summing to 88 s.", "Our DFT code, PBEsol+U single point, 2 runs (12 atoms, 20 k-points, spin-polarised): 9 to 11 s each on 4 vCPUs (Intel Xeon).", "Our DFT code, PBEsol+U search for the lowest filling of the orbitals (12 atoms, 20 k-points, spin-polarised, light settings): 28 s on 4 vCPUs (Intel Xeon).", "Together these used 27 vCPU-minutes."]}}